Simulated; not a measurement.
{"formula": "KTi2Cl7", "space_group": "P2_1/m", "property": "orbital make-up of the electronic states", "method": {"name": "r²SCAN+U+rVV10 (U = 1.4 eV on Ti), with Löwdin's projections of the states", "program": "our DFT code", "known_error": "In our tests on eleven compounds of Cr to Ni, VASP's U, which acts on other orbitals than our DFT code's, gave the d states 1 to 9 points more of the valence edge, in one made the lowest empty state another band's, and moved the d states' centre up by up to 0.4 eV and the anion's p down by up to 0.6 in the five where those were compared, while another choice of orbitals often changes a share by 10 to 60% of itself."}, "notes": ["Our DFT code projects the states on free atoms' orbitals, made orthogonal by Löwdin's method, and our own script averages over energy, so counts and shares are approximate.", "A shell's centre is the mean energy of the middle 80% of its filled states, over all its element's atoms, and its marks are the means around their 10% and 90% points. Its count includes its share of the bonds, so a formally empty shell has one too.", "Energies are from the valence-band top, and states are counted down to −17 eV. A shell may have gaps between its marks, so its centre is a mean and needn't be a level. Weight in a distant band can pull a mark far out, and the centre too.", "The U lowers the filled states of the shell that it acts on and raises the empty ones, so these figures depend on its size.", "The shares of the highest filled and the lowest empty state are means over any states that are degenerate with them. Those within 0.3 eV can differ, since a flatter band nearby can outweigh that state.", "The rest of the states lies in shells that aren't named, such as most elements' outer s, or in no orbital, as between the atoms. Most metals' empty p shells aren't projected on, so their neighbours' counts and shares take in part of that weight.", "The remaining notes are on the crystal's structure and ground state.", "In our tests on five chlorides and bromides, the gap in r²SCAN with a U was up to 1.5 eV too narrow.", "r²SCAN+U+rVV10 can choose the wrong magnetic order, or give one to a crystal that really has none.", "A U can give moments to a compound with one d electron that really has none, as it does the metal SrVO₃, and VO₂, whose ions really pair."], "caution": "The crystal's structure or ground state is in some doubt; see the notes after the results.", "structure": {"cell": {"a": 6.182, "b": 11.52, "c": 7.008, "beta": 90.83}, "sites": [["K", "2e", 0.0607, 0.25, 0.367], ["Ti", "4f", 0.4007, 0.1086, 0.8507], ["Cl", "2e", 0.0965, 0.25, 0.8652], ["Cl", "2e", 0.5496, 0.25, 0.6192], ["Cl", "2e", 0.5576, 0.25, 0.0876], ["Cl", "4f", 0.2384, 0.503, 0.6241], ["Cl", "4f", 0.2631, 0.0016, 0.1231]], "relaxed_in": "r²SCAN+U+rVV10 (U = 1.4 eV on Ti)", "starting_structure": "a guess, made by putting other elements into another crystal's structure, and relaxing or resizing it with learned potentials"}, "values": {"filled_shells": {"K 3p": {"electrons_per_atom": 6.0, "centre_eV": -13.08, "lower_mark_eV": -13.1, "upper_mark_eV": -13.0}, "Ti 3d": {"electrons_per_atom": 2.4, "centre_eV": -2.4, "lower_mark_eV": null, "upper_mark_eV": 0.0}, "Cl 3p": {"electrons_per_atom": 5.5, "centre_eV": -3.04, "lower_mark_eV": -4.5, "upper_mark_eV": -1.8}}, "shares_within_0.3_eV_of_the_valence_band_top_percent": {"Ti 3d": 82, "Cl 3p": 16, "the rest": 2}, "shares_within_0.3_eV_of_the_conduction_band_bottom_percent": {"Ti 3d": 86, "Cl 3p": 11, "the rest": 2}, "shares_of_the_highest_filled_state_percent": {"Ti 3d": 87, "Cl 3p": 12, "the rest": 1}, "shares_of_the_lowest_empty_state_percent": {"Ti 3d": 83, "Cl 3p": 14, "the rest": 4}}, "ground_state": {"method": "r²SCAN+U+rVV10", "program": "our DFT code", "energy_above_hull_meV_per_atom": 2, "magnetic_order": "antiferromagnetic"}, "notes_on_the_results": {"notes": ["Part of Ti 3d lies far down, among the s bands, which pull its lower mark down to −7.4 eV, so that isn't given as a value.", "The highest energy at which K 3p holds most of the states is −13.04 eV, and the next band begins 7.90 eV above that.", "The remaining notes are on the crystal's structure and ground state.", "The electrons with a U may settle in several states, and this is the lowest that a search found in this cell."]}, "run_times": {"this_property": ["Our DFT code, r²SCAN+U+rVV10 single point with density of states (20 atoms, 48 k-points, 360-point k-mesh for the density of states, spin-polarised): 4.4 min on 16 vCPUs (Intel Xeon)."]}}